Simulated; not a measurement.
{"pair": "Li–Kr", "atomic_numbers": [3, 36], "series": ["Short-range repulsion between Li and another atom", "Short-range repulsion between Kr and another atom"], "about": "The energy of two neutral atoms as they're pushed together, over that of the separate atoms in the same method. It sets how an ion scatters and slows in plasma etching, sputtering and implantation. Each value is that of the lowest electronic state found with the nuclei at rest. A real collision can be too fast to stay in that state, and can eject electrons, and in a solid the neighbours change the last few eV.", "method": "All-electron calculations in PySCF, spin-unrestricted, with scalar relativity (spin-free X2C), Gaussian nuclei, density fitting and no spin–orbit coupling. The basis is Dyall's uncontracted all-electron triple-zeta one, to which we added even-tempered diffuse functions, and d and f functions in its gaps. It has no counterpoise correction. Of the functionals, r²SCAN is the main one, and only ωB97M-V has a term for dispersion.", "search": "At each distance r²SCAN searched the spins and the numbers of filled σ, π, δ and φ orbitals, in the like double-zeta basis, with real orbitals and the symmetry C2v. It moved one electron at a time, tried the neighbouring distances' configurations and orbitals, and tried opposite spins on the two atoms. The other methods ranked up to twelve of its configurations within 2 eV of its lowest, in that basis. Its own lowest few and each of theirs were then run in the triple-zeta basis, where each method gives its lowest. They all start from r²SCAN's orbitals, so they can miss a state that it puts higher or lacks, as where Hartree–Fock would part the two spins further, or slide into another of the same symmetry. No solution's stability was tested, so one may be a saddle point, and too high. For each free atom, up to eight within 2 eV were run in every method. A d-block atom was also run from every high-spin filling of its s and d orbitals, and of their hybrids. Under about 100 eV, Hartree–Fock then made a like search of its own for the pair, and gives the lower of its two results. MP2 and CCSD(T) weren't run on that search's states.", "correlated_methods": "CCSD(T) is unrestricted MP2 in the triple-zeta basis, plus the difference between CCSD(T) and MP2 in the double-zeta one, without its highest empty orbitals. For the pair it's the lowest over the configurations that are lowest in r²SCAN, ωB97M-V or MP2. A run with an amplitude over 0.6 has broken down, and isn't counted, for the pair or for an atom. CCSD(T) also needs the same Hartree–Fock determinant in both bases. So under 100 eV it isn't given where a jump in the difference between their MP2 correlation energies suggests otherwise, as at about 0.2% of points. MP2 and CCSD(T) correlate the outer 29 of the 39 electrons, and are given only at distances where a gap still lies between those and the rest. In MP2 tests of four heavy pairs that freeze shallow shells, that raised the repulsion by up to 4% at 20 to 110 eV, and by up to 16% at a few eV.", "formulas": "ZBL, Kr–C and Molière aren't calculations of this pair. They're the general screened Coulomb formulas that simulators of sputtering and implantation use, with the last two on Firsov's screening length, as in SDTrimSP's manual (Mutzke et al., report IPP 2019-02).", "numerical_checks": "A sample of 89 pairs was searched again, about twice as widely. Atoms with open d shells are the hardest to search, and there is one such atom in 39 of those pairs, and two in 14. Of the sample's 1845 distances, the second search was over 0.05 eV lower at 5 (at worst by 0.08 eV, for Mg–La at 2.2 Å, or 4% of its energy of 2.11 eV), and the first at 4 (at worst by 0.12 eV, for Br–Zr at 2 Å, or 7.1% of its energy of -1.67 eV). At 24 test geometries of 12 pairs, a much finer grid, exact integrals on the same density, and dropping fewer nearly dependent functions each moved r²SCAN's repulsion by at most 0.004 eV, and at most 0.7%.", "lab_check": "This sort of pair hasn't been checked against measurements, which we have only for pairs of noble gases. Pairs of noble gases missed our check against 26 curves of 14 pairs, which were fitted to the scattering of fast beams between 1954 and 1974, and mostly come from one review (Leonas, Sov. Phys. Usp. 15, 266 (1973)). At the middles of those curves, from 0.4 to 78 eV, r²SCAN's closest approach is off by a mean 5.4% (the mark was 5%, the signed mean is +3.7% and the worst 13%), CCSD(T)'s by 5.4% and the ZBL formula's by 9.7%. In its changes between pairs, of a mean 0.61 Å, r²SCAN is off by 21% (the mark was a third), with the right sign in 219 of the 222 over 0.1 Å.", "free_atoms_in_r²SCAN": {"Li": {"spin": 1, "highest_filled_level_eV": -3.26}, "Kr": {"spin": 0, "highest_filled_level_eV": -9.65}}, "energies_eV": [{"distance_Å": 0.1, "r²SCAN": 7567.5, "LDA": 7564.0, "PBE0": 7566.6, "ωB97M-V": 7567.5, "Hartree–Fock": 7569.6, "MP2": 7567.5, "CCSD(T)": 7567.1, "ZBL": 7698.5, "Kr–C": 7737.2, "Molière": 7389.6}, {"distance_Å": 0.125, "r²SCAN": 5254.8, "LDA": 5251.2, "PBE0": 5253.9, "ωB97M-V": 5254.7, "Hartree–Fock": 5256.6, "MP2": 5254.7, "CCSD(T)": 5254.3, "ZBL": 5359.6, "Kr–C": 5375.0, "Molière": 5143.4}, {"distance_Å": 0.15, "r²SCAN": 3807.0, "LDA": 3803.8, "PBE0": 3806.2, "ωB97M-V": 3806.9, "Hartree–Fock": 3808.4, "MP2": 3806.6, "CCSD(T)": 3806.2, "ZBL": 3916.2, "Kr–C": 3926.2, "Molière": 3762.5}, {"distance_Å": 0.2, "r²SCAN": 2182.9, "LDA": 2180.2, "PBE0": 2182.3, "ωB97M-V": 2182.7, "Hartree–Fock": 2183.8, "MP2": 2182.1, "CCSD(T)": 2181.7, "ZBL": 2295.6, "Kr–C": 2312.4, "Molière": 2226.5}, {"distance_Å": 0.25, "r²SCAN": 1378.3, "LDA": 1375.5, "PBE0": 1377.7, "ωB97M-V": 1378.1, "Hartree–Fock": 1379.5, "MP2": 1377.5, "CCSD(T)": 1377.3, "ZBL": 1459.0, "Kr–C": 1483.7, "Molière": 1444.0}, {"distance_Å": 0.3, "r²SCAN": 940.7, "LDA": 937.5, "PBE0": 940.2, "ωB97M-V": 940.7, "Hartree–Fock": 942.6, "MP2": 940.2, "CCSD(T)": 940.1, "ZBL": 978.5, "Kr–C": 1006.4, "Molière": 997.4}, {"distance_Å": 0.35, "r²SCAN": 677.5, "LDA": 674.1, "PBE0": 677.2, "ωB97M-V": 677.8, "Hartree–Fock": 680.5, "MP2": 677.6, "CCSD(T)": 677.6, "ZBL": 682.6, "Kr–C": 709.8, "Molière": 720.8}, {"distance_Å": 0.4, "r²SCAN": 500.9, "LDA": 497.5, "PBE0": 500.7, "ωB97M-V": 501.2, "Hartree–Fock": 504.3, "MP2": 501.1, "CCSD(T)": 501.2, "ZBL": 491.0, "Kr–C": 515.5, "Molière": 538.8}, {"distance_Å": 0.45, "r²SCAN": 373.6, "LDA": 370.7, "PBE0": 373.5, "ωB97M-V": 373.7, "Hartree–Fock": 376.5, "MP2": 373.7, "CCSD(T)": 373.8, "ZBL": 362.1, "Kr–C": 382.9, "Molière": 413.0}, {"distance_Å": 0.5, "r²SCAN": 280.9, "LDA": 278.5, "PBE0": 280.8, "ωB97M-V": 281.0, "Hartree–Fock": 283.2, "MP2": 280.8, "CCSD(T)": 280.9, "ZBL": 272.5, "Kr–C": 289.9, "Molière": 322.7}, {"distance_Å": 0.6, "r²SCAN": 165.4, "LDA": 163.5, "PBE0": 165.3, "ωB97M-V": 165.4, "Hartree–Fock": 167.1, "MP2": 165.3, "CCSD(T)": 165.2, "ZBL": 162.2, "Kr–C": 173.7, "Molière": 205.5}, {"distance_Å": 0.7, "r²SCAN": 104.1, "LDA": 102.5, "PBE0": 104.0, "ωB97M-V": 104.1, "Hartree–Fock": 105.5, "MP2": 104.1, "CCSD(T)": 104.0, "ZBL": 101.5, "Kr–C": 109.1, "Molière": 135.9}, {"distance_Å": 0.8, "r²SCAN": 69.74, "LDA": 68.29, "PBE0": 69.62, "ωB97M-V": 69.74, "Hartree–Fock": 70.9, "MP2": 69.75, "CCSD(T)": 69.62, "ZBL": 66.02, "Kr–C": 71.13, "Molière": 92.15}, {"distance_Å": 0.9, "r²SCAN": 48.59, "LDA": 47.26, "PBE0": 48.46, "ωB97M-V": 48.57, "Hartree–Fock": 49.67, "MP2": 48.62, "CCSD(T)": 48.52, "ZBL": 44.22, "Kr–C": 47.74, "Molière": 63.64}, {"distance_Å": 1.0, "r²SCAN": 34.33, "LDA": 33.1, "PBE0": 34.18, "ωB97M-V": 34.29, "Hartree–Fock": 35.36, "MP2": 34.34, "CCSD(T)": 34.28, "ZBL": 30.31, "Kr–C": 32.8, "Molière": 44.55}, {"distance_Å": 1.1, "r²SCAN": 24.2, "LDA": 23.09, "PBE0": 24.06, "ωB97M-V": 24.15, "Hartree–Fock": 25.13, "MP2": 24.18, "CCSD(T)": 24.16, "ZBL": 21.19, "Kr–C": 22.97, "Molière": 31.51}, {"distance_Å": 1.2, "r²SCAN": 16.94, "LDA": 15.96, "PBE0": 16.8, "ωB97M-V": 16.89, "Hartree–Fock": 17.73, "MP2": 16.88, "CCSD(T)": 16.88, "ZBL": 15.05, "Kr–C": 16.33, "Molière": 22.48}, {"distance_Å": 1.3, "r²SCAN": 11.76, "LDA": 10.92, "PBE0": 11.64, "ωB97M-V": 11.72, "Hartree–Fock": 12.42, "MP2": 11.69, "CCSD(T)": 11.7, "ZBL": 10.85, "Kr–C": 11.76, "Molière": 16.16}, {"distance_Å": 1.4, "r²SCAN": 8.111, "LDA": 7.409, "PBE0": 8.013, "ωB97M-V": 8.094, "Hartree–Fock": 8.651, "MP2": 8.045, "CCSD(T)": 8.05, "ZBL": 7.916, "Kr–C": 8.549, "Molière": 11.68}, {"distance_Å": 1.5, "r²SCAN": 5.57, "LDA": 4.983, "PBE0": 5.493, "ωB97M-V": 5.574, "Hartree–Fock": 6.014, "MP2": 5.511, "CCSD(T)": 5.513, "ZBL": 5.845, "Kr–C": 6.268, "Molière": 8.485}, {"distance_Å": 1.6, "r²SCAN": 3.817, "LDA": 3.325, "PBE0": 3.757, "ωB97M-V": 3.84, "Hartree–Fock": 4.183, "MP2": 3.767, "CCSD(T)": 3.765, "ZBL": 4.363, "Kr–C": 4.627, "Molière": 6.193}, {"distance_Å": 1.8, "r²SCAN": 1.799, "LDA": 1.45, "PBE0": 1.765, "ωB97M-V": 1.848, "Hartree–Fock": 2.058, "MP2": 1.77, "CCSD(T)": 1.761, "ZBL": 2.504, "Kr–C": 2.562, "Molière": 3.336}, {"distance_Å": 2.0, "r²SCAN": 0.871, "LDA": 0.616, "PBE0": 0.855, "ωB97M-V": 0.935, "Hartree–Fock": 1.069, "MP2": 0.863, "CCSD(T)": 0.851, "ZBL": 1.488, "Kr–C": 1.443, "Molière": 1.82}, {"distance_Å": 2.2, "r²SCAN": 0.45, "LDA": 0.256, "PBE0": 0.445, "ωB97M-V": 0.518, "Hartree–Fock": 0.616, "MP2": 0.459, "CCSD(T)": 0.446, "ZBL": 0.912, "Kr–C": 0.822, "Molière": 1.003}, {"distance_Å": 2.4, "r²SCAN": 0.258, "LDA": 0.102, "PBE0": 0.259, "ωB97M-V": 0.321, "Hartree–Fock": 0.404, "MP2": 0.277, "CCSD(T)": 0.265, "ZBL": 0.573, "Kr–C": 0.473, "Molière": 0.557}, {"distance_Å": 2.6, "r²SCAN": 0.165, "LDA": 0.033, "PBE0": 0.168, "ωB97M-V": 0.219, "Hartree–Fock": 0.298, "MP2": 0.191, "CCSD(T)": 0.179, "ZBL": 0.369, "Kr–C": 0.274, "Molière": 0.312}, {"distance_Å": 2.8, "r²SCAN": 0.113, "LDA": -0.001, "PBE0": 0.117, "ωB97M-V": 0.157, "Hartree–Fock": 0.235, "MP2": 0.142, "CCSD(T)": 0.131, "ZBL": 0.241, "Kr–C": 0.16, "Molière": 0.175}, {"distance_Å": 3.0, "r²SCAN": 0.079, "LDA": -0.02, "PBE0": 0.083, "ωB97M-V": 0.115, "Hartree–Fock": 0.189, "MP2": 0.107, "CCSD(T)": 0.099, "ZBL": 0.161, "Kr–C": 0.094, "Molière": 0.099}, {"distance_Å": 3.25, "r²SCAN": 0.046, "LDA": -0.034, "PBE0": 0.053, "ωB97M-V": 0.079, "Hartree–Fock": 0.142, "MP2": 0.074, "CCSD(T)": 0.067, "ZBL": 0.098, "Kr–C": 0.049, "Molière": 0.049}], "closest_approach": {"about": "The turning point of a head-on collision with that energy in the centre-of-mass frame, by interpolating each method's energies.", "values": [{"energy_eV": 1, "distance_Å": {"r²SCAN": 1.961, "LDA": 1.887, "PBE0": 1.955, "ωB97M-V": 1.979, "Hartree–Fock": 2.023, "MP2": 1.957, "CCSD(T)": 1.954, "ZBL": 2.161, "Kr–C": 2.13, "Molière": 2.201}, "formulas'_errors_in_%_of_r²SCAN's_distance": {"ZBL": 10.2, "Kr–C": 8.6, "Molière": 12.3}, "of_the_methods_but_Hartree–Fock": {"spread_in_%_of_r²SCAN's_distance": 4.7, "against_ZBL": "all stop the atoms closer together"}}, {"energy_eV": 3, "distance_Å": {"r²SCAN": 1.663, "LDA": 1.625, "PBE0": 1.659, "ωB97M-V": 1.666, "Hartree–Fock": 1.692, "MP2": 1.66, "CCSD(T)": 1.659, "ZBL": 1.733, "Kr–C": 1.746, "Molière": 1.835}, "formulas'_errors_in_%_of_r²SCAN's_distance": {"ZBL": 4.2, "Kr–C": 5.0, "Molière": 10.3}, "of_the_methods_but_Hartree–Fock": {"spread_in_%_of_r²SCAN's_distance": 2.5, "against_ZBL": "all stop the atoms closer together"}}, {"energy_eV": 10, "distance_Å": {"r²SCAN": 1.344, "LDA": 1.323, "PBE0": 1.341, "ωB97M-V": 1.343, "Hartree–Fock": 1.36, "MP2": 1.342, "CCSD(T)": 1.342, "ZBL": 1.325, "Kr–C": 1.35, "Molière": 1.448}, "formulas'_errors_in_%_of_r²SCAN's_distance": {"ZBL": -1.4, "Kr–C": 0.5, "Molière": 7.8}, "of_the_methods_but_Hartree–Fock": {"spread_in_%_of_r²SCAN's_distance": 1.5, "against_ZBL": "they disagree on the sign"}}, {"energy_eV": 30, "distance_Å": {"r²SCAN": 1.039, "LDA": 1.027, "PBE0": 1.037, "ωB97M-V": 1.038, "Hartree–Fock": 1.048, "MP2": 1.039, "CCSD(T)": 1.038, "ZBL": 1.003, "Kr–C": 1.025, "Molière": 1.114}, "formulas'_errors_in_%_of_r²SCAN's_distance": {"ZBL": -3.5, "Kr–C": -1.4, "Molière": 7.3}, "of_the_methods_but_Hartree–Fock": {"spread_in_%_of_r²SCAN's_distance": 1.1, "against_ZBL": "all stop the atoms farther apart"}}, {"energy_eV": 100, "distance_Å": {"r²SCAN": 0.71, "LDA": 0.706, "PBE0": 0.709, "ωB97M-V": 0.71, "Hartree–Fock": 0.713, "MP2": 0.709, "CCSD(T)": 0.709, "ZBL": 0.703, "Kr–C": 0.72, "Molière": 0.779}, "formulas'_errors_in_%_of_r²SCAN's_distance": {"ZBL": -0.9, "Kr–C": 1.4, "Molière": 9.7}, "of_the_methods_but_Hartree–Fock": {"spread_in_%_of_r²SCAN's_distance": 0.5, "against_ZBL": "all stop the atoms farther apart"}}, {"energy_eV": 300, "distance_Å": {"r²SCAN": 0.4883, "LDA": 0.4868, "PBE0": 0.4882, "ωB97M-V": 0.4884, "Hartree–Fock": 0.4897, "MP2": 0.4883, "CCSD(T)": 0.4883, "ZBL": 0.4827, "Kr–C": 0.4937, "Molière": 0.515}, "formulas'_errors_in_%_of_r²SCAN's_distance": {"ZBL": -1.1, "Kr–C": 1.1, "Molière": 5.6}, "of_the_methods_but_Hartree–Fock": {"spread_in_%_of_r²SCAN's_distance": 0.3, "against_ZBL": "all stop the atoms farther apart"}}, {"energy_eV": 1000, "distance_Å": {"r²SCAN": 0.2914, "LDA": 0.291, "PBE0": 0.2914, "ωB97M-V": 0.2914, "Hartree–Fock": 0.2917, "MP2": 0.2914, "CCSD(T)": 0.2913, "ZBL": 0.2971, "Kr–C": 0.3009, "Molière": 0.2996}, "formulas'_errors_in_%_of_r²SCAN's_distance": {"ZBL": 2.0, "Kr–C": 3.2, "Molière": 2.8}, "of_the_methods_but_Hartree–Fock": {"spread_in_%_of_r²SCAN's_distance": 0.1, "against_ZBL": "all stop the atoms closer together"}}, {"energy_eV": 3000, "distance_Å": {"r²SCAN": 0.1702, "LDA": 0.1701, "PBE0": 0.1701, "ωB97M-V": 0.1702, "Hartree–Fock": 0.1702, "MP2": 0.1702, "CCSD(T)": 0.1701, "ZBL": 0.1738, "Kr–C": 0.1741, "Molière": 0.1703}, "formulas'_errors_in_%_of_r²SCAN's_distance": {"ZBL": 2.1, "Kr–C": 2.3, "Molière": 0.1}, "of_the_methods_but_Hartree–Fock": {"spread_in_%_of_r²SCAN's_distance": 0.0, "against_ZBL": "all stop the atoms closer together"}}]}, "momentum_transfer_cross_section": {"about": "The classical scattering integral of 1 − cos θ over the impact area, at that energy in the centre-of-mass frame, by our own quadrature. A calculated curve counts only where it's positive, so the pair's attraction is left out. The nuclear stopping is the energy that the moving atom loses to one at rest, integrated over the impact area, and so is that area times half its loss in a head-on collision. It's for the elements' mean masses, and leaves out electronic stopping.", "values": [{"energy_eV": 100, "area_Å²": {"r²SCAN": 2.06, "LDA": 2.04, "PBE0": 2.06, "ωB97M-V": 2.06, "Hartree–Fock": 2.09, "MP2": 2.06, "CCSD(T)": 2.06, "ZBL": 1.97, "Kr–C": 2.06, "Molière": 2.44}, "formulas'_errors_in_%_of_r²SCAN's_area": {"ZBL": -4.7, "Kr–C": -0.2, "Molière": 18.2}, "nuclear_stopping": {"Li on Kr": {"energy_in_the_laboratory_eV": 108, "eV_Å²": {"r²SCAN": 31.6, "ZBL": 30.1}}, "Kr on Li": {"energy_in_the_laboratory_eV": 1307, "eV_Å²": {"r²SCAN": 381.0, "ZBL": 363.0}}}}, {"energy_eV": 300, "area_Å²": {"r²SCAN": 0.991, "LDA": 0.984, "PBE0": 0.991, "ωB97M-V": 0.991, "Hartree–Fock": 0.998, "MP2": 0.991, "CCSD(T)": 0.991, "ZBL": 0.971, "Kr–C": 1.02, "Molière": 1.16}, "formulas'_errors_in_%_of_r²SCAN's_area": {"ZBL": -2.0, "Kr–C": 2.7, "Molière": 16.6}, "nuclear_stopping": {"Li on Kr": {"energy_in_the_laboratory_eV": 325, "eV_Å²": {"r²SCAN": 45.5, "ZBL": 44.6}}, "Kr on Li": {"energy_in_the_laboratory_eV": 3922, "eV_Å²": {"r²SCAN": 549.0, "ZBL": 538.0}}}}, {"energy_eV": 1000, "area_Å²": {"r²SCAN": 0.395, "LDA": 0.393, "PBE0": 0.395, "ωB97M-V": 0.395, "Hartree–Fock": 0.397, "MP2": 0.395, "CCSD(T)": 0.395, "ZBL": 0.395, "Kr–C": 0.41, "Molière": 0.425}, "formulas'_errors_in_%_of_r²SCAN's_area": {"ZBL": 0.0, "Kr–C": 3.7, "Molière": 7.6}, "nuclear_stopping": {"Li on Kr": {"energy_in_the_laboratory_eV": 1083, "eV_Å²": {"r²SCAN": 60.4, "ZBL": 60.4}}, "Kr on Li": {"energy_in_the_laboratory_eV": 13075, "eV_Å²": {"r²SCAN": 730.0, "ZBL": 730.0}}}}, {"energy_eV": 3000, "area_Å²": {"r²SCAN": 0.143, "LDA": 0.143, "PBE0": 0.143, "ωB97M-V": 0.143, "Hartree–Fock": 0.143, "MP2": 0.143, "CCSD(T)": 0.143, "ZBL": 0.149, "Kr–C": 0.152, "Molière": 0.148}, "formulas'_errors_in_%_of_r²SCAN's_area": {"ZBL": 4.4, "Kr–C": 6.0, "Molière": 3.6}, "nuclear_stopping": {"Li on Kr": {"energy_in_the_laboratory_eV": 3248, "eV_Å²": {"r²SCAN": 65.7, "ZBL": 68.6}}, "Kr on Li": {"energy_in_the_laboratory_eV": 39224, "eV_Å²": {"r²SCAN": 793.0, "ZBL": 828.0}}}}]}, "electronic_states": {"about": "In r²SCAN. The screening is the energy as a share of the bare nuclei's repulsion. The spin is the excess of electrons with one spin over those with the other, or 2S. Where S² is well over S(S + 1), the determinant mixes several spin states, and its spin needn't be the true ground state's. Other methods' spins are given where their lowest configuration's differs. A dipole is positive if the second atom's end is. The next configuration's energy is over the lowest's, and is given only where one that was run lies within 1 eV. It has to differ in its numbers of σ, π, δ or φ electrons, or of doubly filled orbitals.", "values": [{"distance_Å": 0.1, "screening": 0.487, "electrons": "19 σ, 16 π, 4 δ", "spin": 1, "S²": 0.76, "highest_filled_level_eV": -3.37, "dipole_D": 1.2, "next_configuration_eV": 0.56, "starts_tried": 13}, {"distance_Å": 0.125, "screening": 0.422, "electrons": "19 σ, 16 π, 4 δ", "spin": 1, "S²": 0.76, "highest_filled_level_eV": -3.14, "dipole_D": 0.74, "starts_tried": 14}, {"distance_Å": 0.15, "screening": 0.367, "electrons": "19 σ, 16 π, 4 δ", "spin": 1, "S²": 0.76, "highest_filled_level_eV": -3.06, "dipole_D": 0.51, "starts_tried": 14}, {"distance_Å": 0.2, "screening": 0.281, "electrons": "19 σ, 16 π, 4 δ", "spin": 1, "S²": 0.76, "highest_filled_level_eV": -3.09, "dipole_D": 0.45, "next_configuration_eV": 0.83, "starts_tried": 14}, {"distance_Å": 0.25, "screening": 0.222, "electrons": "19 σ, 16 π, 4 δ", "spin": 1, "S²": 0.76, "highest_filled_level_eV": -3.2, "dipole_D": 0.66, "next_configuration_eV": 0.64, "starts_tried": 14}, {"distance_Å": 0.3, "screening": 0.181, "electrons": "19 σ, 16 π, 4 δ", "spin": 1, "S²": 0.76, "highest_filled_level_eV": -3.24, "dipole_D": 0.83, "next_configuration_eV": 0.56, "starts_tried": 14}, {"distance_Å": 0.35, "screening": 0.152, "electrons": "19 σ, 16 π, 4 δ", "spin": 1, "S²": 0.76, "highest_filled_level_eV": -3.06, "dipole_D": 0.58, "next_configuration_eV": 0.66, "starts_tried": 13}, {"distance_Å": 0.4, "screening": 0.129, "electrons": "19 σ, 16 π, 4 δ", "spin": 1, "S²": 0.76, "highest_filled_level_eV": -2.77, "dipole_D": -0.15, "next_configuration_eV": 0.87, "starts_tried": 9}, {"distance_Å": 0.45, "screening": 0.108, "electrons": "19 σ, 16 π, 4 δ", "spin": 1, "S²": 0.76, "highest_filled_level_eV": -2.6, "dipole_D": -0.52, "starts_tried": 8}, {"distance_Å": 0.5, "screening": 0.0903, "electrons": "19 σ, 16 π, 4 δ", "spin": 1, "S²": 0.76, "highest_filled_level_eV": -2.55, "dipole_D": -0.35, "starts_tried": 8}, {"distance_Å": 0.6, "screening": 0.0638, "electrons": "19 σ, 16 π, 4 δ", "spin": 1, "S²": 0.76, "highest_filled_level_eV": -2.59, "dipole_D": 0.66, "starts_tried": 6}, {"distance_Å": 0.7, "screening": 0.0469, "electrons": "19 σ, 16 π, 4 δ", "spin": 1, "S²": 0.76, "highest_filled_level_eV": -2.76, "dipole_D": 1.77, "starts_tried": 6}, {"distance_Å": 0.8, "screening": 0.0359, "electrons": "19 σ, 16 π, 4 δ", "spin": 1, "S²": 0.75, "highest_filled_level_eV": -3.04, "dipole_D": 2.35, "starts_tried": 6}, {"distance_Å": 0.9, "screening": 0.0281, "electrons": "19 σ, 16 π, 4 δ", "spin": 1, "S²": 0.75, "highest_filled_level_eV": -3.26, "dipole_D": 2.48, "starts_tried": 6}, {"distance_Å": 1.0, "screening": 0.0221, "electrons": "19 σ, 16 π, 4 δ", "spin": 1, "S²": 0.75, "highest_filled_level_eV": -3.24, "dipole_D": 2.7, "starts_tried": 6}, {"distance_Å": 1.1, "screening": 0.0171, "electrons": "19 σ, 16 π, 4 δ", "spin": 1, "S²": 0.75, "highest_filled_level_eV": -3.1, "dipole_D": 2.99, "starts_tried": 6}, {"distance_Å": 1.2, "screening": 0.0131, "electrons": "19 σ, 16 π, 4 δ", "spin": 1, "S²": 0.75, "highest_filled_level_eV": -2.97, "dipole_D": 3.24, "starts_tried": 6}, {"distance_Å": 1.3, "screening": 0.00983, "electrons": "19 σ, 16 π, 4 δ", "spin": 1, "S²": 0.75, "highest_filled_level_eV": -2.87, "dipole_D": 3.45, "starts_tried": 6}, {"distance_Å": 1.4, "screening": 0.0073, "electrons": "19 σ, 16 π, 4 δ", "spin": 1, "S²": 0.75, "highest_filled_level_eV": -2.79, "dipole_D": 3.62, "starts_tried": 6}, {"distance_Å": 1.5, "screening": 0.00537, "electrons": "19 σ, 16 π, 4 δ", "spin": 1, "S²": 0.75, "highest_filled_level_eV": -2.73, "dipole_D": 3.76, "starts_tried": 6}, {"distance_Å": 1.6, "screening": 0.00393, "electrons": "19 σ, 16 π, 4 δ", "spin": 1, "S²": 0.75, "highest_filled_level_eV": -2.69, "dipole_D": 3.86, "starts_tried": 6}, {"distance_Å": 1.8, "screening": 0.00208, "electrons": "19 σ, 16 π, 4 δ", "spin": 1, "S²": 0.75, "highest_filled_level_eV": -2.65, "dipole_D": 3.99, "starts_tried": 6}, {"distance_Å": 2.0, "screening": 0.00112, "electrons": "19 σ, 16 π, 4 δ", "spin": 1, "S²": 0.75, "highest_filled_level_eV": -2.65, "dipole_D": 3.95, "starts_tried": 6}, {"distance_Å": 2.2, "screening": 0.000637, "electrons": "19 σ, 16 π, 4 δ", "spin": 1, "S²": 0.75, "highest_filled_level_eV": -2.69, "dipole_D": 3.76, "starts_tried": 6}, {"distance_Å": 2.4, "screening": 0.000398, "electrons": "19 σ, 16 π, 4 δ", "spin": 1, "S²": 0.75, "highest_filled_level_eV": -2.75, "dipole_D": 3.43, "starts_tried": 6}, {"distance_Å": 2.6, "screening": 0.000275, "electrons": "19 σ, 16 π, 4 δ", "spin": 1, "S²": 0.75, "highest_filled_level_eV": -2.83, "dipole_D": 2.98, "starts_tried": 6}, {"distance_Å": 2.8, "screening": 0.000204, "electrons": "19 σ, 16 π, 4 δ", "spin": 1, "S²": 0.75, "highest_filled_level_eV": -2.91, "dipole_D": 2.49, "starts_tried": 6}, {"distance_Å": 3.0, "screening": 0.000152, "electrons": "19 σ, 16 π, 4 δ", "spin": 1, "S²": 0.75, "highest_filled_level_eV": -2.99, "dipole_D": 1.96, "starts_tried": 6}, {"distance_Å": 3.25, "screening": 9.64e-05, "electrons": "19 σ, 16 π, 4 δ", "spin": 1, "S²": 0.75, "highest_filled_level_eV": -3.08, "dipole_D": 1.37, "starts_tried": 6}]}, "convergence_with_the_basis": [{"distance_Å": 0.15, "r²SCAN_eV": {"double_zeta": 3818.6, "triple_zeta": 3807.0, "quadruple_zeta": 3805.5}, "triple_over_quadruple_in_%": 0.0}, {"distance_Å": 0.5, "r²SCAN_eV": {"double_zeta": 281.6, "triple_zeta": 280.9, "quadruple_zeta": 280.8}, "triple_over_quadruple_in_%": 0.0}, {"distance_Å": 1.0, "r²SCAN_eV": {"double_zeta": 34.49, "triple_zeta": 34.33, "quadruple_zeta": 34.29}, "triple_over_quadruple_in_%": 0.1}, {"distance_Å": 1.6, "r²SCAN_eV": {"double_zeta": 3.881, "triple_zeta": 3.817, "quadruple_zeta": 3.808}, "triple_over_quadruple_in_%": 0.2}], "against_VASP": {"about": "How close VASP's PAW files can come. These are other runs than those above: r²SCAN without spin and with Fermi smearing of 0.3 eV, for the pair and its atoms, so that both codes treat spin and occupations alike. The values are free energies. VASP had its PBE-made files, a cubic box of 11 Å and the stated cutoff. Its error is against PySCF with all electrons, and includes those of its frozen cores, its overlapping spheres, its cutoff and its box, and that of PySCF's basis. The box's reached 3.5% in tests with Cs, at 3 eV. VASP's error is given as a percentage only where the all-electron repulsion is over 3 eV. A null is a run that didn't converge or finish, as VASP's may not where its spheres overlap far.", "values": [{"distance_Å": 0.6, "all_electrons_eV": 165.4, "VASP_eV": {"Li and Kr at 400 eV": 102.8, "Li_sv and Kr at 500 eV": null, "Li_AE_GW and Kr_GW at 900 eV": 142.2}, "error_in_%": {"Li and Kr at 400 eV": -37.8, "Li_AE_GW and Kr_GW at 900 eV": -14.0}}, {"distance_Å": 0.7, "all_electrons_eV": 104.2, "VASP_eV": {"Li and Kr at 400 eV": 81.31, "Li_sv and Kr at 500 eV": 12.86, "Li_AE_GW and Kr_GW at 900 eV": 89.94}, "error_in_%": {"Li and Kr at 400 eV": -21.9, "Li_sv and Kr at 500 eV": -87.7, "Li_AE_GW and Kr_GW at 900 eV": -13.7}}, {"distance_Å": 0.8, "all_electrons_eV": 69.83, "VASP_eV": {"Li and Kr at 400 eV": 63.53, "Li_sv and Kr at 500 eV": 11.66, "Li_AE_GW and Kr_GW at 900 eV": 60.6}, "error_in_%": {"Li and Kr at 400 eV": -9.0, "Li_sv and Kr at 500 eV": -83.3, "Li_AE_GW and Kr_GW at 900 eV": -13.2}}, {"distance_Å": 0.9, "all_electrons_eV": 48.73, "VASP_eV": {"Li and Kr at 400 eV": 47.49, "Li_sv and Kr at 500 eV": 15.08, "Li_AE_GW and Kr_GW at 900 eV": 43.43}, "error_in_%": {"Li and Kr at 400 eV": -2.5, "Li_sv and Kr at 500 eV": -69.1, "Li_AE_GW and Kr_GW at 900 eV": -10.9}}, {"distance_Å": 1.0, "all_electrons_eV": 34.45, "VASP_eV": {"Li and Kr at 400 eV": 34.42, "Li_sv and Kr at 500 eV": 17.65, "Li_AE_GW and Kr_GW at 900 eV": 31.95}, "error_in_%": {"Li and Kr at 400 eV": -0.1, "Li_sv and Kr at 500 eV": -48.8, "Li_AE_GW and Kr_GW at 900 eV": -7.2}}, {"distance_Å": 1.1, "all_electrons_eV": 24.29, "VASP_eV": {"Li and Kr at 400 eV": 24.56, "Li_sv and Kr at 500 eV": 16.71, "Li_AE_GW and Kr_GW at 900 eV": 23.43}, "error_in_%": {"Li and Kr at 400 eV": 1.1, "Li_sv and Kr at 500 eV": -31.2, "Li_AE_GW and Kr_GW at 900 eV": -3.5}}, {"distance_Å": 1.2, "all_electrons_eV": 16.99, "VASP_eV": {"Li and Kr at 400 eV": 17.32, "Li_sv and Kr at 500 eV": 14.16, "Li_AE_GW and Kr_GW at 900 eV": 16.91}, "error_in_%": {"Li and Kr at 400 eV": 1.9, "Li_sv and Kr at 500 eV": -16.6, "Li_AE_GW and Kr_GW at 900 eV": -0.4}}, {"distance_Å": 1.3, "all_electrons_eV": 11.79, "VASP_eV": {"Li and Kr at 400 eV": 12.1, "Li_sv and Kr at 500 eV": 11.11, "Li_AE_GW and Kr_GW at 900 eV": 11.96}, "error_in_%": {"Li and Kr at 400 eV": 2.6, "Li_sv and Kr at 500 eV": -5.8, "Li_AE_GW and Kr_GW at 900 eV": 1.5}}, {"distance_Å": 1.4, "all_electrons_eV": 8.125, "VASP_eV": {"Li and Kr at 400 eV": 8.377, "Li_sv and Kr at 500 eV": 8.051, "Li_AE_GW and Kr_GW at 900 eV": 8.291}, "error_in_%": {"Li and Kr at 400 eV": 3.1, "Li_sv and Kr at 500 eV": -0.9, "Li_AE_GW and Kr_GW at 900 eV": 2.1}}, {"distance_Å": 1.5, "all_electrons_eV": 5.572, "VASP_eV": {"Li and Kr at 400 eV": 5.756, "Li_sv and Kr at 500 eV": 5.671, "Li_AE_GW and Kr_GW at 900 eV": 5.659}, "error_in_%": {"Li and Kr at 400 eV": 3.3, "Li_sv and Kr at 500 eV": 1.8, "Li_AE_GW and Kr_GW at 900 eV": 1.6}}, {"distance_Å": 1.6, "all_electrons_eV": 3.809, "VASP_eV": {"Li and Kr at 400 eV": 3.931, "Li_sv and Kr at 500 eV": 3.886, "Li_AE_GW and Kr_GW at 900 eV": 3.833}, "error_in_%": {"Li and Kr at 400 eV": 3.2, "Li_sv and Kr at 500 eV": 2.0, "Li_AE_GW and Kr_GW at 900 eV": 0.6}}, {"distance_Å": 1.8, "all_electrons_eV": 1.781, "VASP_eV": {"Li and Kr at 400 eV": 1.815, "Li_sv and Kr at 500 eV": 1.77, "Li_AE_GW and Kr_GW at 900 eV": 1.766}}]}, "run_times": ["a free atom's levels in PySCF, in r²SCAN and then Hartree–Fock, to choose its frozen core, 2 runs (1 atoms): 3 s each on 16 vCPUs (AMD EPYC, Intel Xeon).", "all-electron runs of a free atom in PySCF: a search of its configurations in r²SCAN, and then LDA, PBE0, ωB97M-V, Hartree–Fock, MP2 and CCSD(T), 2 runs (1 atoms): 7 to 20 s each on 16 vCPUs (AMD EPYC, Intel Xeon).", "all-electron runs of the pair at each distance in PySCF: a search of its configurations in r²SCAN, and then LDA, PBE0, ωB97M-V, Hartree–Fock, MP2 and CCSD(T) (2 atoms): 1,388 s on 16 vCPUs (AMD EPYC).", "a search of the pair's configurations, in all-electron Hartree–Fock in PySCF (2 atoms): 64 s on 16 vCPUs (AMD EPYC).", "all-electron r²SCAN single points without spin in PySCF, of the pair and its atoms (2 atoms): 24 s on 16 vCPUs (AMD EPYC)."]}